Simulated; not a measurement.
{"fragment": "cyclo[C(CHCH3)CHCHCHCH]", "formula": "C7H8", "face": "CoSi₂(111)", "about": "Part of a network of reactions for the thermal atomic layer deposition of CoSi2 on itself. The slab was cut from the crystal at rev-vdW-DF2's lattice (a = 5.349 Å), and is 10.7 Å thick, with its lowest 50% of atoms held and Si outermost. In rev-vdW-DF2 it had the lowest surface energy of 18 endings of 9 low-index faces that aren't polar, each in its smallest cell, at chemical potentials midway between those of the film's equilibria with its two neighbouring solids. In rev-vdW-DF2's tests of this slab with Cl, CO and an adatom, a finer k-mesh than the energies' moved an energy of adsorption by up to 0.02 eV (1.6%), a wider cell (where the site was the same) by 0.01 eV (1.2%), and more held layers by 0.09 eV (7.5%), where the percentages are of those energies' mean size.", "method": "Plane-wave PAW DFT. rev-vdW-DF2 made the structures and vibrations, from starts that learned potentials proposed, and r²SCAN+rVV10, optB88-vdW and RPBE are single points on those structures. optB88-vdW is close kin to rev-vdW-DF2, so their agreement shows little, and RPBE has no dispersion, so it binds large fragments too weakly. A star marks what is adsorbed. Each fragment is alone in its cell on a clean face, where a film that grows is crowded and rough. Energies are electronic, with no zero-point energy unless they say so. The slab is Co36Si72, with its lowest 54 atoms held, in a cell of 1.12 nm² by 27.5 Å, with a dipole correction. Its k-mesh is 2×2 shifted for structures and 3×3 shifted for energies, which are extrapolated from a Gaussian smearing of 0.2 eV. Each energy had a search for lower electronic states. rev-vdW-DF2's also tested for a magnet, and the other methods have spin only where it found one. Free molecules and solids were relaxed in rev-vdW-DF2 too, in cells and meshes of their own, and each method has one cutoff for them and the slab. Atoms count as bonded within 1.22 times the sum of their covalent radii plus 0.1 Å, and hollows of different stacking aren't told apart. Wavenumbers are with the slab held still, so by the reduced mass the stretch of a bond to one of its atoms is too low, by up to about half where that atom is much the lighter.", "search": "The learned potential PET-MAD relaxed 112 starts, which were made by docking it at random sites. It then tried 96 changes to the lowest. Another learned potential relaxed 144 more starts. DFT relaxed 5 of the proposed structures.", "known_errors": ["Against 9 binding energies of H, O and small molecules on Ru, Rh and Ir, derived from measurements, the mean absolute error was 0.33 eV (29% of the mean size) in rev-vdW-DF2, 0.49 (43%) in r²SCAN+rVV10, 0.33 (29%) in optB88-vdW and 0.29 (25%) in RPBE. In rev-vdW-DF2, all of them were too strong. RPBE's error is mostly that of NH₃ and two alkanes, which it binds too weakly or not at all. In rev-vdW-DF2, 7 differences between them of over 0.2 eV (0.61 on average) were 25% off, and 100% had the right sign. So rev-vdW-DF2 missed our pass mark (0.2 eV and 25%, with differences under 50% off and 85% right in sign). Trends between faces are barely tested. No measured case had a halogen, a precursor or a large ligand, or was on Mo or a compound.", "A random 75 early fragments were searched again, about three times as hard and from another seed. In rev-vdW-DF2 that found a state over 0.1 eV lower (3% of a mean formation energy) in 6 of them, by at most 0.8 eV. The larger ones among them had had about 50 to 65 starts on PET-MAD, where later ones have 112."], "first_starts_that_became_something_else_on_PET-MAD": {"cyclo[C(CHCH3)CHCCHCH]* + H*": 3, "cyclo[C(CHCH3)CCHCHCH]* + H*": 1}, "adsorption_energy_eV": {"reaction": "cyclo[C(CHCH3)CHCHCHCH](g) → cyclo[C(CHCH3)CHCHCHCH]*", "rev-vdW-DF2": -1.68, "r²SCAN+rVV10": -2.06, "optB88-vdW": -1.61, "RPBE": -0.23, "range": "1.83 eV, 131% of their mean size (0.45 eV without RPBE)", "signs": "agree"}, "formation_energy_eV": {"reaction": "7 CH4(g) → cyclo[C(CHCH3)CHCHCHCH]* + 10 H2(g)", "rev-vdW-DF2": 6.6, "r²SCAN+rVV10": 7.28, "optB88-vdW": 6.61, "RPBE": 8.81, "range": "2.21 eV, 30% of their mean size (0.68 eV without RPBE)", "signs": "agree"}, "desorption": {"about": "Whole, by detailed balance with an ideal gas, assuming that every collision sticks with no barrier, on 15 sites a nm². It may react sooner. The adsorbate's atoms vibrate harmonically on a rigid slab, with imaginary modes and those under 50 cm⁻¹ raised to that, which understates the entropy of what is loosely bound.", "°C": [200, 300, 400], "rev-vdW-DF2_zero_point_change_on_adsorbing_eV": 0.03, "free_energy_of_adsorption_at_10_Pa_eV": {"rev-vdW-DF2": [-0.22, 0.07, 0.37], "r²SCAN+rVV10": [-0.61, -0.31, -0.02], "optB88-vdW": [-0.16, 0.14, 0.43]}, "log10_rate_constant_per_s": {"rev-vdW-DF2": [1.6, 4.5, 6.6], "r²SCAN+rVV10": [-2.5, 1.2, 3.7], "optB88-vdW": [2.3, 5.1, 7.1], "range": [4.8, 3.9, 3.4]}, "unbound_at_this_structure_or_too_weakly_bound_for_a_rate_in": ["RPBE"]}, "in_rev-vdW-DF2": {"bonded": "C to 1 Si (×2); C to 1 Co", "bonds_to_the_slab_Å": {"C5–Si(s)": [1.96], "C8–Co(s)": [2.29], "C10–Si(s)": [2.02]}, "own_bonds_Å": {"C1–C5": 1.52, "C5–C7": 1.47, "C7–C8": 1.44, "C8–C10": 1.5, "C10–C12": 1.44, "C7–C14": 1.42, "C12–C14": 1.39}, "bader_charge_e": -0.96, "bader_charges_e": {"C1": 0.03, "C5": -0.51, "C7": -0.03, "C8": -0.16, "C10": -0.46, "C12": -0.03, "C14": -0.04}, "work_function_eV": {"clean": 5.15, "with_it": 4.3}, "d_band_centre_of_the_bonded_atoms_when_clean_eV": -1.26, "largest_move_of_a_slab_atom_Å": 0.22, "wavenumbers_cm-1": "74 78 93 158 202 206 231 272 310 434 471 588 613 650 757 777 800 830 881 898 925 945 988 1021 1047 1064 1075 1147 1228 1267 1309 1348 1359 1423 1434 1437 1449 2931 2933 2988 3002 3047 3076 3113 3130", "poses_and_their_eV_above_it_on_the_structures_mesh": [["C to 1 Si (×2); C to 1 Co", 0.0], ["C to 1 Si (×2); C to 1 Co", 0.04], ["C to 1 Si (×3); C to 1 Co and 1 Si (×2)", 0.07], ["C to 1 Si (×2); C to 1 Co; C to 1 Co and 1 Si", 0.08]], "structure_Å": "C1 0.00 0.00 2.79; H2 -0.69 0.82 2.52; H3 1.02 0.35 2.56; H4 -0.08 -0.17 3.88; C5 -0.35 -1.26 2.02; H6 -1.40 -1.56 2.16; C7 0.54 -2.42 2.19; C8 0.18 -3.76 1.78; H9 -0.79 -4.18 2.06; C10 1.41 -4.60 1.98; H11 1.34 -5.64 2.31; C12 2.41 -3.70 2.50; H13 3.43 -4.00 2.74; C14 1.90 -2.41 2.58; H15 2.45 -1.53 2.88; Si(s) -0.22 -1.16 0.06; Co(s) -0.16 -3.49 -0.46; Si(s) 1.78 -4.65 -0.01"}, "run_times": ["a search for a fragment's poses with the learned potential PET-MAD (123 atoms): 1,168 s on 16 vCPUs (AMD EPYC).", "relaxations with a learned potential, and not DFT (123 atoms): 29 s on one shared H100.", "rev-vdW-DF2 relaxation of a slab, 6 runs (108 to 123 atoms): 32 to 628 s each on 16 vCPUs (AMD EPYC, Intel Xeon).", "rev-vdW-DF2 single point on a slab, with a search for lower electronic states, 3 runs (108 to 123 atoms): 19 to 275 s each on 16 vCPUs (AMD EPYC).", "r²SCAN+rVV10 single point on a slab, with a search for lower electronic states, 2 runs (108 to 123 atoms): 115 to 140 s each on 16 vCPUs (AMD EPYC).", "optB88-vdW single point on a slab, with a search for lower electronic states, 2 runs (108 to 123 atoms): 45 to 55 s each on 16 vCPUs (AMD EPYC).", "RPBE single point on a slab, with a search for lower electronic states, 2 runs (108 to 123 atoms): 34 to 48 s each on 16 vCPUs (AMD EPYC, Intel Xeon).", "rev-vdW-DF2 force constants of an adsorbate by finite differences in the DFT code, 3 runs (123 atoms): 626 to 1,436 s each on 16 vCPUs (AMD EPYC, Intel Xeon)."]}